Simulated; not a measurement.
{"material": "amorphous SiO₂/largely crystalline HfO₂ with an oxide layer of 75% Sr and 25% Zr", "family": "dipole layers between amorphous silica and largely crystalline hafnia", "design": {"dopant": "Sr", "codopant": "Zr", "share": 25}, "added_cations_1e14_per_cm2": {"Sr": 5.44, "Zr": 1.81}, "method": "Learned potentials made this structure. NEP89 quenched the two films, and PET-MAD relaxed them, and then, with every mass set to 25 u, melted the middle of the stack at 5000 K, held it at 3200 K for 4.5 ps, cooled it to 1400 K in 9 ps and then to 100 K, and relaxed it. r²SCAN at 500 eV (PAW, Γ point, dipole correction) then relaxed it for up to 12 steps, towards 0.12 eV/Å. Atoms tagged 0 stayed where the potentials put them, and those tagged 2 moved as one body. The undoped stacks' and crystalline oxides' values were calculated beforehand in the DFT code, with the same PAW files. A threshold shift is the vacuum step of a blank, which is the same stack with a layer of HfO₂, less this stack's.", "check_against_measurements": "This method missed its check: for six elements, differences between mean shifts were 0.32 V off, where 0.25 was allowed and predicting no change gives 0.44. That supports a large change's direction, and not its size. The other quantities are unchecked. Measured with Sr alone, in other stacks: the most negative of five caps of unknown dose (Kirsch et al., Applied Physics Letters, 2008), whose shifts were 0.25 to 0.6 V in size (Sivasubramani et al., VLSI Symposium 2007). No measured shift was compared for Zr.", "limits": "There is no silicon channel, gate metal or fixed charge, and the layer was put at the interface by hand. The potentials have no explicit long-range electrostatics. PET-MAD's energies favour large dipoles more than r²SCAN's do, so it probably exaggerates differences between layers. The slab's free faces can set its gap. The melt's height is fixed by an assumed volume for each oxide, which the added thickness mostly repeats.", "note": "This is one small glass. Its step scatters from glass to glass by 0.6 to 1.2 V, depending on the layer, so only the mean of many is a prediction. A state's shares are as the DFT code divides it among the atoms, and another division would give other shares.", "zero_of_the_shifts": "The blank only adds HfO₂ to HfO₂, which should shift nothing, yet its vacuum step lies 0.26 ± 0.05 V from that of the stack with no layer, for an unknown cause. So the zero of these shifts is unsure by about that much, and those from the blank were mostly more negative than the measured ones.", "threshold_shift_of_all_cells_V": {"mean": -1.057, "standard_error": 0.075, "cells": 128, "mean_from_the_stack_with_no_layer": -0.793}, "r2SCAN": {"vacuum_step_hafnia_less_silica_eV": -0.587, "slab_gap_eV": 4.307, "highest_filled_state_shares": {"O": 0.95, "Si": 0.0, "Hf": 0.05, "Sr": 0.0, "Zr": 0.0}, "lowest_empty_state_shares": {"O": 0.38, "Si": 0.0, "Hf": 0.6, "Sr": 0.01, "Zr": 0.01}, "threshold_shift_V": -0.702, "largest_force_left_eV_per_angstrom": 0.185, "dopants": {"Sr": {"effective_coordination_number": 5.02, "oxygen_bond_angstrom": 2.553, "share_of_its_oxygens_on_Si": 0.48, "share_of_its_oxygens_on_Hf": 0.56}, "Zr": {"effective_coordination_number": 5.65, "oxygen_bond_angstrom": 2.1, "share_of_its_oxygens_on_Si": 0.17, "share_of_its_oxygens_on_Hf": 0.92}}, "Si_O_Si_bridges": 42, "oxygens_on_one_Si": 12, "O_O_bonds": 0}, "structure_from_the_learned_potentials": {"cell_angstrom": [10.5, 10.5, 29.0], "elements": "O O O Si O Si Si Si Si O O O Si O O Si O O Si O Si O O Si O Si O Si O Si O O O O O Si O O Si O Si O O O O O O Si O O O O O O O Si O Si Si Si Si O Si O O O O O Si O O O O Hf O Hf Hf O O O O O O O O O Hf Hf O O O Hf O Hf O O O O Hf O Hf O O O Hf O Hf Hf O O O O Hf Hf Hf O Hf Hf O Hf O O O Hf Hf Hf O O O Hf O Hf O O O O O O O O Hf O O O O Sr O Sr O O O Sr O O Sr Zr Sr Zr O O Sr O", "tags": "101001111001011111000011000010001111110101010010000100011110101101010100221221221222211121211122222122112111212212211112111122121221112121111222111111111111111111", "positions_angstrom": [[3.577, 6.432, 12.506], [8.64, 5.703, 7.548], [2.038, 9.787, 9.238], [5.654, 4.928, 6.738], [6.681, 10.021, 8.848], [5.346, 0.338, 8.665], [8.693, 6.197, 12.984], [9.194, 8.721, 14.204], [1.741, 4.916, 9.266], [6.353, 4.644, 8.185], [8.553, 8.902, 7.43], [7.557, 4.164, 16.111], [1.719, 0.686, 8.529], [0.309, 0.285, 11.834], [5.529, 6.432, 10.695], [9.139, 3.732, 16.319], [4.362, 9.617, 8.165], [9.842, 2.566, 11.417], [2.967, 1.622, 5.96], [2.766, 3.223, 5.649], [8.082, 9.222, 8.927], [2.188, 3.916, 8.018], [7.549, 7.762, 9.48], [0.818, 1.757, 11.339], [8.873, 7.211, 5.401], [7.969, 4.474, 8.395], [9.904, 9.843, 5.389], [2.728, 4.519, 6.603], [7.84, 6.99, 11.881], [0.227, 0.651, 5.93], [0.451, 7.987, 6.77], [4.494, 1.259, 5.467], [9.54, 5.016, 12.272], [9.109, 9.814, 10.033], [8.518, 4.415, 9.912], [3.223, 8.745, 8.925], [1.366, 1.663, 9.786], [6.12, 8.946, 11.349], [8.563, 2.838, 6.007], [0.731, 4.312, 10.347], [8.208, 5.837, 5.977], [4.84, 0.674, 10.187], [2.876, 1.287, 7.554], [6.584, 1.119, 12.002], [8.455, 3.114, 7.621], [5.592, 3.574, 5.873], [2.275, 5.1, 15.122], [9.53, 8.482, 6.216], [0.432, 0.506, 7.546], [6.58, 5.996, 5.93], [1.726, 0.815, 5.268], [0.365, 8.243, 11.494], [4.114, 5.325, 6.864], [0.811, 6.047, 8.557], [7.326, 1.817, 5.592], [6.738, 7.532, 10.856], [4.364, 10.403, 12.668], [5.578, 10.46, 11.59], [3.916, 6.543, 10.931], [1.43, 6.865, 7.305], [9.885, 9.454, 11.452], [1.761, 5.754, 6.154], [9.744, 4.128, 10.948], [3.093, 5.42, 10.054], [8.563, 4.352, 5.321], [10.269, 9.8, 14.748], [5.712, 1.647, 7.705], [3.525, 8.051, 10.376], [5.797, 2.002, 6.134], [1.908, 2.317, 12.361], [2.737, 7.598, 7.935], [9.898, 2.016, 5.626], [8.242, 3.016, 21.919], [9.716, 10.015, 23.303], [2.427, 0.15, 14.924], [9.717, 3.015, 23.303], [1.878, 8.265, 22.2], [7.18, 9.98, 17.944], [0.511, 4.763, 23.671], [2.991, 6.515, 21.916], [10.429, 7.977, 16.613], [5.712, 6.517, 21.722], [8.57, 1.266, 23.732], [3.319, 4.765, 23.73], [8.24, 6.518, 21.92], [3.96, 2.029, 16.49], [5.754, 2.851, 19.596], [1.327, 9.555, 16.071], [0.511, 8.266, 23.674], [6.416, 1.527, 15.007], [5.711, 10.015, 21.722], [5.749, 9.727, 19.48], [1.848, 1.333, 20.062], [0.669, 6.554, 19.591], [0.465, 3.014, 21.715], [5.76, 1.265, 23.679], [2.994, 3.015, 21.915], [8.571, 8.267, 23.732], [4.465, 3.014, 23.306], [1.822, 6.361, 17.942], [7.129, 1.266, 22.207], [3.318, 1.266, 23.729], [4.082, 3.561, 18.914], [4.653, 1.003, 19.335], [7.13, 4.766, 22.206], [9.715, 2.682, 15.246], [7.933, 6.377, 19.542], [0.703, 10.27, 19.492], [0.462, 10.014, 21.716], [5.352, 7.248, 14.864], [0.463, 6.516, 21.717], [8.572, 4.768, 23.731], [8.685, 8.593, 17.398], [7.127, 8.267, 22.209], [1.88, 4.764, 22.2], [9.61, 5.135, 19.553], [1.056, 6.34, 16.148], [3.066, 1.836, 18.298], [5.174, 5.182, 16.343], [4.462, 10.015, 23.306], [1.499, 8.386, 20.05], [6.598, 2.431, 17.822], [6.787, 4.739, 19.966], [6.829, 6.211, 15.748], [1.879, 1.266, 22.2], [9.716, 6.516, 23.303], [1.969, 10.439, 17.846], [5.76, 4.765, 23.676], [9.239, 3.028, 17.84], [4.463, 6.514, 23.306], [5.715, 3.014, 21.722], [5.686, 3.02, 15.983], [9.495, 7.706, 19.114], [7.124, 1.259, 20.087], [3.318, 8.265, 23.728], [7.057, 8.15, 20.123], [0.511, 1.266, 23.671], [4.616, 8.484, 18.688], [1.628, 4.786, 20.116], [8.02, 8.471, 15.355], [0.239, 3.278, 19.464], [2.99, 10.016, 21.916], [8.239, 10.016, 21.919], [5.759, 8.265, 23.681], [8.777, 9.446, 12.755], [4.884, 10.122, 15.165], [9.994, 5.114, 16.325], [1.737, 2.607, 15.009], [9.823, 1.413, 19.769], [9.71, 7.201, 13.816], [9.791, 10.25, 17.883], [4.126, 6.114, 18.808], [7.647, 5.636, 14.039], [1.428, 2.949, 17.924], [8.399, 1.471, 13.526], [8.294, 1.249, 18.42], [2.272, 9.023, 12.762], [4.04, 5.714, 14.456], [2.212, 7.907, 15.321], [4.711, 3.862, 14.133], [4.334, 2.491, 12.182], [7.461, 6.855, 17.618]]}, "structure_after_r2SCAN": {"cell_angstrom": [10.5, 10.5, 29.0], "elements": "O O O Si O Si Si Si Si O O O Si O O Si O O Si O Si O O Si O Si O Si O Si O O O O O Si O O Si O Si O O O O O O Si O O O O O O O Si O Si Si Si Si O Si O O O O O Si O O O O Hf O Hf Hf O O O O O O O O O Hf Hf O O O Hf O Hf O O O O Hf O Hf O O O Hf O Hf Hf O O O O Hf Hf Hf O Hf Hf O Hf O O O Hf Hf Hf O O O Hf O Hf O O O O O O O O Hf O O O O Sr O Sr O O O Sr O O Sr Zr Sr Zr O O Sr O", "tags": "101001111001011111000011000010001111110101010010000100011110101101010100221221221222211121211122222122112111212212211112111122121221112121111222111111111111111111", "positions_angstrom": [[3.418, 6.545, 12.4], [8.64, 5.703, 7.548], [2.09, 9.793, 9.213], [5.654, 4.928, 6.738], [6.681, 10.021, 8.848], [5.333, 0.296, 8.584], [8.626, 6.174, 12.936], [9.238, 8.779, 14.031], [1.737, 4.917, 9.264], [6.353, 4.644, 8.185], [8.553, 8.902, 7.43], [7.094, 4.062, 15.84], [1.719, 0.686, 8.529], [0.39, 0.216, 11.698], [5.529, 6.394, 10.708], [8.68, 3.674, 16.073], [4.391, 9.584, 7.991], [9.846, 2.528, 11.381], [2.967, 1.622, 5.96], [2.766, 3.223, 5.649], [8.082, 9.222, 8.927], [2.188, 3.916, 8.018], [7.525, 7.752, 9.418], [0.825, 1.727, 11.295], [8.873, 7.211, 5.401], [7.969, 4.474, 8.395], [9.904, 9.843, 5.389], [2.728, 4.519, 6.603], [7.909, 6.97, 11.754], [0.227, 0.651, 5.93], [0.451, 7.987, 6.77], [4.494, 1.259, 5.467], [9.491, 4.953, 12.299], [9.148, 9.834, 9.95], [8.52, 4.392, 9.911], [3.277, 8.768, 8.848], [1.37, 1.692, 9.748], [6.152, 8.907, 11.311], [8.563, 2.838, 6.007], [0.732, 4.324, 10.362], [8.208, 5.837, 5.977], [4.696, 0.524, 10.064], [2.876, 1.287, 7.554], [6.513, 1.097, 11.717], [8.455, 3.114, 7.621], [5.592, 3.574, 5.873], [1.81, 4.896, 14.851], [9.53, 8.482, 6.216], [0.432, 0.506, 7.546], [6.58, 5.996, 5.93], [1.726, 0.815, 5.268], [0.353, 8.161, 11.365], [4.114, 5.325, 6.864], [0.811, 6.047, 8.557], [7.326, 1.817, 5.592], [6.741, 7.496, 10.804], [4.368, 10.31, 12.553], [5.514, 10.396, 11.429], [3.912, 6.564, 10.871], [1.43, 6.865, 7.305], [9.936, 9.417, 11.328], [1.761, 5.754, 6.154], [9.746, 4.107, 10.952], [3.099, 5.438, 10.002], [8.563, 4.352, 5.321], [10.476, 9.737, 14.474], [5.712, 1.647, 7.705], [3.626, 8.078, 10.281], [5.797, 2.002, 6.134], [1.878, 2.256, 12.359], [2.737, 7.598, 7.935], [9.898, 2.016, 5.626], [7.795, 2.963, 21.568], [9.269, 9.962, 22.952], [2.603, -0.214, 14.783], [9.271, 2.962, 22.952], [1.432, 8.212, 21.849], [6.745, 9.925, 17.555], [0.065, 4.71, 23.32], [2.545, 6.462, 21.565], [10.192, 7.98, 16.355], [5.266, 6.464, 21.371], [8.124, 1.214, 23.381], [2.872, 4.712, 23.379], [7.793, 6.466, 21.568], [3.451, 2.114, 16.202], [5.33, 2.809, 19.261], [1.405, 9.289, 15.859], [0.064, 8.213, 23.323], [5.902, 1.652, 14.549], [5.265, 9.963, 21.371], [5.311, 9.672, 19.092], [1.401, 1.295, 19.737], [0.24, 6.504, 19.242], [0.018, 2.962, 21.364], [5.313, 1.212, 23.328], [2.547, 2.963, 21.564], [8.124, 8.215, 23.381], [4.019, 2.961, 22.955], [1.369, 6.227, 17.595], [6.682, 1.214, 21.856], [2.871, 1.213, 23.378], [3.642, 3.52, 18.649], [4.223, 0.952, 18.998], [6.684, 4.714, 21.854], [9.296, 2.628, 15.027], [7.514, 6.342, 19.21], [0.269, 10.228, 19.179], [0.016, 9.961, 21.365], [5.089, 7.255, 14.708], [0.016, 6.463, 21.366], [8.125, 4.715, 23.38], [8.383, 8.588, 17.074], [6.68, 8.214, 21.858], [1.434, 4.711, 21.849], [9.172, 5.099, 19.22], [0.605, 6.183, 15.798], [2.63, 1.824, 18.024], [4.711, 5.189, 16.258], [4.016, 9.962, 22.955], [1.095, 8.325, 19.693], [6.146, 2.334, 17.486], [6.361, 4.696, 19.599], [6.416, 6.05, 15.565], [1.433, 1.213, 21.848], [9.269, 6.463, 22.952], [1.565, 10.416, 17.556], [5.313, 4.712, 23.325], [8.762, 2.996, 17.584], [4.016, 6.461, 22.955], [5.268, 2.962, 21.37], [5.192, 3.027, 15.717], [9.077, 7.676, 18.824], [6.672, 1.188, 19.751], [2.871, 8.212, 23.377], [6.584, 8.101, 19.763], [0.064, 1.214, 23.32], [4.169, 8.485, 18.218], [1.187, 4.73, 19.779], [7.947, 8.849, 15.037], [-0.213, 3.234, 19.156], [2.544, 9.963, 21.565], [7.793, 9.964, 21.568], [5.312, 8.212, 23.33], [8.814, 9.46, 12.583], [5.02, 9.862, 14.982], [9.482, 5.08, 16.081], [1.332, 2.466, 14.852], [9.377, 1.374, 19.482], [9.65, 7.179, 13.782], [9.344, 10.236, 17.648], [3.676, 6.067, 18.537], [7.49, 5.7, 13.921], [0.951, 2.875, 17.607], [8.149, 1.429, 13.301], [7.863, 1.191, 18.128], [2.292, 8.991, 12.574], [3.563, 5.85, 14.386], [2.115, 7.522, 15.082], [4.468, 4.09, 13.98], [4.362, 2.363, 12.357], [7.131, 6.862, 17.257]]}, "run_times": ["melt and quench of 2 cells with the learned potential PET-MAD, 64 runs (162 atoms): 3,407 to 6,170 s each on 4 vCPUs (AMD EPYC).", "r²SCAN relaxation, 128 runs (162 atoms): 111 to 1,262 s each on 16 vCPUs (AMD EPYC, Intel Xeon).", "HSE06 single point, 4 runs (162 atoms): 439 to 702 s each on 16 vCPUs (AMD EPYC)."]}